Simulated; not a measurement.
{"material": "amorphous Ge₃₄As₃₂Te₃₄", "nominal_atomic_percent": {"As": 32.0, "Ge": 34.0, "Te": 34.0}, "how_its_cells_were_made": "A learned potential (a NEP) cooled 6 melts of about 100 atoms (starting temperature 1200 K) at 0.7 K/ps, under 0.3 GPa, and another, PET-MAD, annealed them. VASP, in r²SCAN+rVV10 without spin, then relaxed each glass's atoms and volume at 0 K. The melts were cooled under a load, which was chosen to bring six trial glasses near their measured densities. So fast a quench leaves more disorder than a real glass has, and the composition may really crystallise or unmix.", "cell": "Number 6 of 6. One cell's values scatter about the glass's.", "atoms_in_the_cell": {"As": 32, "Ge": 34, "Te": 34}, "structure": {"method": "A learned potential's quench, last relaxed in r²SCAN+rVV10 by our DFT code.", "cubic_cell_side_angstrom": 14.358, "positions_angstrom": {"As": [[3.51, 5.73, 6.09], [9.02, 4.7, 3.67], [13.55, 13.3, 2.96], [6.83, 6.32, 12.31], [1.53, 6.43, 4.9], [5.11, 8.15, 12.3], [6.25, 12.07, 2.21], [8.56, 9.51, 8.98], [4.47, 0.96, 0.74], [9.85, 0.73, 8.07], [9.16, 1.16, 5.76], [10.17, 3.32, 0.87], [7.48, 5.77, 0.28], [5.7, 4.04, 0.47], [8.19, 0.37, 14.21], [1.23, 11.96, 13.76], [3.36, 6.31, 12.33], [13.14, 1.75, 6.14], [3.84, 0.99, 12.71], [12.6, 10.21, 10.24], [9.85, 12.96, 0.21], [5.06, 4.52, 12.43], [10.7, 12.5, 12.28], [8.89, 8.94, 11.47], [1.56, 4.2, 6.01], [12.31, 0.43, 8.11], [7.48, 11.43, 7.88], [4.19, 5.22, 2.03], [8.62, 12.46, 11.0], [7.25, 2.23, 10.72], [13.16, 4.81, 3.52], [4.72, 8.82, 0.3]], "Ge": [[12.63, 7.52, 7.3], [3.35, 6.8, 0.37], [0.05, 14.15, 5.16], [10.65, 1.66, 11.81], [8.47, 0.39, 11.74], [0.43, 8.14, 6.25], [14.27, 8.27, 13.25], [14.33, 10.82, 2.72], [2.94, 13.11, 12.29], [0.86, 10.37, 5.11], [11.14, 14.0, 2.59], [3.65, 13.19, 7.24], [6.07, 13.46, 0.2], [8.81, 8.09, 6.51], [7.56, 13.49, 5.59], [10.74, 10.63, 8.67], [11.09, 3.48, 3.17], [2.5, 2.84, 9.77], [8.56, 11.43, 1.71], [2.72, 14.1, 2.06], [8.1, 3.46, 5.59], [6.61, 7.75, 1.44], [13.29, 4.09, 13.22], [12.39, 7.84, 9.76], [4.25, 2.29, 6.7], [11.28, 1.34, 4.48], [9.19, 3.09, 9.33], [1.74, 12.39, 10.15], [3.27, 6.15, 8.58], [14.32, 4.65, 1.25], [10.99, 10.1, 12.06], [10.08, 6.56, 4.87], [3.77, 9.52, 7.77], [9.38, 12.69, 8.64]], "Te": [[6.02, 7.39, 3.93], [2.43, 11.44, 1.72], [2.2, 3.53, 2.26], [0.39, 0.51, 1.25], [1.82, 0.45, 8.72], [10.14, 11.85, 3.78], [12.26, 9.5, 14.28], [11.21, 9.54, 6.28], [8.98, 3.77, 12.1], [1.48, 8.6, 8.59], [0.82, 7.26, 1.21], [12.07, 7.17, 3.24], [6.4, 0.13, 3.37], [11.93, 1.69, 14.14], [11.17, 5.5, 14.07], [0.58, 4.28, 8.54], [11.52, 5.27, 6.72], [7.74, 4.84, 7.79], [14.24, 12.13, 6.8], [2.65, 0.29, 4.63], [10.05, 6.9, 10.36], [1.9, 2.74, 12.43], [5.94, 0.32, 7.6], [5.72, 3.16, 4.64], [1.86, 9.82, 12.39], [4.23, 11.52, 9.39], [14.07, 6.45, 11.36], [12.7, 2.08, 10.22], [7.21, 9.67, 5.06], [5.51, 7.72, 8.38], [4.92, 3.87, 8.91], [8.91, 8.92, 1.11], [3.52, 10.33, 5.29], [5.33, 12.02, 12.54]]}}, "density": {"method": "The volume that VASP's r²SCAN+rVV10 gave after the learned potential's quench.", "known_error": "It was about 4% under the measured density in 32 chalcogenide glasses and films.", "g_per_cm3": 5.16}, "thermal_conductivity": {"method": "Calculated by the harmonic theory of Allen and Feldman, in r²SCAN+rVV10 without spin, by our plane-wave PAW DFT code. That relaxed the cell's atoms again at its volume, to 0.003 eV/Å, and found its force constants by perturbation theory, at 300 eV and Γ. They were interpolated to 4×4×4 wavevectors. The long-ranged forces of the Born charges are left out in this cell, where the filled and empty levels at that k-point, which may be a defect's, lie within 0.5 eV, and the levels there are smeared by 0.05 eV. A mode's diffusivity sums its couplings to the others by the heat flux, and we gave that sum's delta function a Gaussian's standard deviation of 0.4 meV, which is four spacings of the lower half of the modes. The modes have Bose–Einstein statistics, and the structure is frozen at every temperature. Anharmonicity, the long free paths of sound waves, any electrons' heat and a film's interfaces are left out.", "known_error": "It usually reads low, and it failed its check on changes. For about 35 chalcogenide glasses and films at room temperature, it gave a median of about 0.75 of the measured value, and 0.6 to 1.15 for eight in ten. Most bulk selenides read about 0.7, as did Ge₂Sb₂Te₅, the best-measured film, while one laboratory's films and two Te-rich glasses mostly read high. It followed the changes among bulk Ge–Ga–Se glasses, but among like tellurides it did worse than assuming none. Other temperatures are unchecked, and many such glasses soften or crystallise below 600 K.", "at_300_k_w_per_m_k": 0.149, "along_x_y_and_z_at_300_k_w_per_m_k": [0.138, 0.156, 0.152], "by_temperature_w_per_m_k": {"100 K": 0.137, "150 K": 0.144, "200 K": 0.147, "250 K": 0.148, "300 K": 0.149, "400 K": 0.149, "500 K": 0.15, "600 K": 0.15}}, "run_times": ["r²SCAN+rVV10 relaxation, perturbation theory and Allen–Feldman sums in our DFT code (100 atoms): 903 s on 16 vCPUs (AMD EPYC)."]}